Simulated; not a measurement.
{"material": "amorphous Sb₂₇Ge₈Se₅₇Te₈", "nominal_atomic_percent": {"Ge": 8.0, "Sb": 27.0, "Se": 57.0, "Te": 8.0}, "how_its_cells_were_made": "A learned potential (a NEP) cooled 6 melts of about 100 atoms (starting temperature 1200 K) at 0.7 K/ps, under 0.3 GPa, and another, PET-MAD, annealed them. VASP, in r²SCAN+rVV10 without spin, then relaxed each glass's atoms and volume at 0 K. The melts were cooled under a load, which was chosen to bring six trial glasses near their measured densities. So fast a quench leaves more disorder than a real glass has, and the composition may really crystallise or unmix.", "cells": 6, "density": {"method": "The volume that VASP's r²SCAN+rVV10 gave after the learned potential's quench.", "known_error": "It was about 4% under the measured density in 32 chalcogenide glasses and films.", "g_per_cm3": 4.99}, "thermal_conductivity": {"method": "Calculated by the harmonic theory of Allen and Feldman, in r²SCAN+rVV10 without spin, by our plane-wave PAW DFT code. That relaxed each cell's atoms again at its volume, to 0.003 eV/Å, and found its force constants by perturbation theory, at 300 eV and Γ. They were interpolated to 4×4×4 wavevectors, with the long-ranged forces of the Born charges. Those forces are left out in cells 5 and 6, where the filled and empty levels at that k-point, which may be a defect's, lie within 0.5 eV, and the levels there are smeared by 0.05 eV. A mode's diffusivity sums its couplings to the others by the heat flux, and we gave that sum's delta function a Gaussian's standard deviation of 0.33 to 0.35 meV, which is four spacings of the lower half of the modes. The modes have Bose–Einstein statistics, and the structure is frozen at every temperature. Anharmonicity, the long free paths of sound waves, any electrons' heat and a film's interfaces are left out.", "known_error": "It usually reads low, and it failed its check on changes. For about 35 chalcogenide glasses and films at room temperature, it gave a median of about 0.75 of the measured value, and 0.6 to 1.15 for eight in ten. Most bulk selenides read about 0.7, as did Ge₂Sb₂Te₅, the best-measured film, while one laboratory's films and two Te-rich glasses mostly read high. It followed the changes among bulk Ge–Ga–Se glasses, but among like tellurides it did worse than assuming none. Other temperatures are unchecked, and many such glasses soften or crystallise below 600 K.", "numerical_tests": "In tests on about ten chalcogenide cells, another k-point moved the value at 300 K by up to 4%, and the recommended 500 eV by about 1% at most. Leaving out the Born charges' forces lowered it by 2 to 6%. VASP's force constants, with our own sum, gave 7% more in one cell. Twice the atoms moved GeSe₂'s by −1 ± 3%.", "cautions": ["Some of these results are doubtful; see the notes after them."], "at_300_k_w_per_m_k": 0.149, "its_standard_error_over_the_cells": 0.003, "by_cell_at_300_k_w_per_m_k": {"1": 0.142, "2": 0.155, "3": 0.152, "4": 0.153, "5": 0.158, "6": 0.136}, "thermal_diffusivity_at_300_k_mm2_per_s": 0.117, "by_temperature_w_per_m_k": {"100 K": 0.136, "150 K": 0.144, "200 K": 0.147, "250 K": 0.149, "300 K": 0.149, "400 K": 0.15, "500 K": 0.151, "600 K": 0.151}, "notes_on_the_results": {"cautions": ["In cells 2 and 5, some interpolated modes away from Γ are imaginary, and are left out."]}}, "minimum_thermal_conductivity": {"method": "Cahill and Pohl's formula, for comparison, with the speeds of sound from Voigt's averages of VASP's r²SCAN+rVV10 elastic constants. For those a learned potential proposed how the ions follow a strain.", "known_error": "It reads high. For about 35 chalcogenides, the value at 300 K was a median 1.3 times the measured one, and 1.1 to 2.1 for eight in ten. Such cells' Young's moduli average about 14% under the measured ones, so the speeds are probably a little low.", "longitudinal_and_transverse_speeds_km_per_s": [2.21, 1.19], "at_300_k_w_per_m_k": 0.25, "at_high_temperature_w_per_m_k": 0.26}, "thermodynamics": {"method": "Our harmonic sums over the same r²SCAN+rVV10 modes of our DFT code, at constant volume.", "known_error": "They weren't checked against measurements. They leave out anharmonicity, expansion, the glass transition and the configurational entropy.", "heat_capacity_j_per_g_k": {"100 K": 0.199, "150 K": 0.23, "200 K": 0.244, "250 K": 0.251, "300 K": 0.255, "400 K": 0.26, "500 K": 0.262, "600 K": 0.263}, "vibrational_entropy_at_300_k_j_per_k_and_mole_of_atoms": 44.3, "zero_point_energy_mev_per_atom": 23.1}, "vibrations": {"method": "Our sums over the same harmonic r²SCAN+rVV10 modes and Allen–Feldman diffusivities of our DFT code, with the cells pooled. A participation ratio is 1 where all atoms share a mode's energy equally.", "known_error": "They weren't checked against measurements. In four cells of various glasses, VASP's wavenumbers agreed within about 5 cm⁻¹ (root mean square). So small a cell describes the lowest band poorly, and overstates a localised mode's participation ratio.", "columns": ["per cent of the modes", "their mean diffusivity in mm²/s", "per cent of the conductivity at 300 K", "their mean participation ratio at Γ", "per cent of the infrared intensity at Γ, by the Born charges of cells 1, 2, 3 and 4"], "by_wavenumber_per_cm": {"0 to 20": [2.9, 0.474, 12.1, 0.43, 0.4], "20 to 40": [10.1, 0.274, 24.5, 0.47, 2.2], "40 to 60": [12.1, 0.193, 20.6, 0.47, 3.7], "60 to 80": [12.6, 0.14, 15.5, 0.44, 6.8], "80 to 100": [11.4, 0.1, 9.9, 0.38, 8.0], "100 to 120": [7.5, 0.07, 4.6, 0.3, 7.0], "120 to 140": [4.7, 0.046, 1.9, 0.17, 6.9], "140 to 160": [3.4, 0.034, 1.0, 0.1, 8.4], "160 to 180": [6.0, 0.047, 2.3, 0.15, 16.0], "180 to 200": [8.5, 0.053, 3.7, 0.21, 15.0], "200 to 220": [9.2, 0.039, 2.9, 0.2, 7.5], "220 to 240": [3.5, 0.016, 0.5, 0.09, 3.2], "240 to 260": [1.4, 0.011, 0.1, 0.06, 2.8], "260 to 280": [2.9, 0.009, 0.2, 0.05, 5.3], "280 to 300": [2.6, 0.01, 0.2, 0.05, 4.5], "300 to 320": [1.1, 0.005, 0.0, 0.04, 2.4]}}, "dielectric_response": {"method": "Perturbation theory in r²SCAN+rVV10 by our DFT code, on one shifted k-point, with the ions' part from the harmonic modes at Γ. One soft mode can dominate that part in a cell, so these are medians over cells 1, 2, 3 and 4.", "known_error": "These weren't checked against measurements, and defect levels in a quenched cell's gap can inflate them. In 99 chalcogenide cells the electronic constant was a median 6% above that of a method in VASP, and the static one 9%. In cells 1, 2 and 4, the program warned that the k-points may be too few for this response.", "electronic_dielectric_constant": 9.94, "static_dielectric_constant": 21.8, "mean_born_charges_e": {"Ge": 2.6, "Sb": 3.14, "Se": -1.84, "Te": -0.06}}, "run_times": ["r²SCAN+rVV10 relaxation, perturbation theory with a field and Allen–Feldman sums in our DFT code, 4 runs (98 to 102 atoms): 1,023 to 3,951 s each on 16 vCPUs (AMD EPYC).", "r²SCAN+rVV10 relaxation, perturbation theory and Allen–Feldman sums in our DFT code, 2 runs (98 to 102 atoms): 937 to 2,434 s each on 16 vCPUs (AMD EPYC)."]}